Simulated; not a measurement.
{"formula": "Ca2Pd5Zn2Sb", "space_group": "P4/mbm", "property": "plasma frequency and Fermi velocity", "method": {"name": "r²SCAN", "program": "The DFT code and BoltzTraP2 26.3.1", "known_error": "In our tests on 28 metals, its plasma frequencies missed the measured ones by 13% in the median and were mostly too high, most of all in the magnets Fe and FeSn, at 1.7 and 2.6 times the measured."}, "notes": ["BoltzTraP2 interpolated the bands from 420 irreducible k-points. The sums over the Fermi surface are at 300 K, without spin–orbit coupling. The plasma frequency is Drude's, unscreened. All electrons are taken to have one mean free path λ, which isn't calculated. Correlations that make electrons heavier are left out."], "structure": {"cell": {"a": 9.782, "c": 3.746}, "sites": [["Ca", "4g", 0.1769, 0.6769, 0], ["Pd", "2c", 0, 0.5, 0.5], ["Pd", "8j", 0.0686, 0.2087, 0.5], ["Zn", "4g", 0.3807, 0.8807, 0], ["Sb", "2a", 0, 0, 0]], "relaxed_in": "r²SCAN", "starting_structure": "a calculated one from the Alexandria database"}, "values": {"plasma_frequency_eV": 3.4, "rms_fermi_velocity_1e5_m_per_s": 5.97, "resistivity_times_mean_free_path_1e-16_ohm_m2": 27.9, "lowest_plasma_frequency_eV": 2.72, "highest_plasma_frequency_eV": 4.48, "resistivity_times_mean_free_path_along_best_axis_1e-16_ohm_m2": 17.8, "resistivity_times_mean_free_path_along_worst_axis_1e-16_ohm_m2": 38.9}, "ground_state": {"method": "r²SCAN", "program": "dft", "energy_above_hull_meV_per_atom": 65, "magnetic_order": "none"}, "notes_on_the_results": {"notes": ["The plasma frequency is 2.72 eV in the ab plane and 4.48 along c, with a root mean square of 3.40. On their own k-mesh, these sums have 0.22 states per eV and atom at the Fermi level.", "The resistivity times λ is 38.9 × 10⁻¹⁶ Ω m² in the ab plane and 17.8 along c, with a harmonic mean of 27.9."]}, "run_times": {"this_property": ["r²SCAN single point with band energies, 7 runs (20 atoms, 112 k-points): from 9 s (bands at 36 k-points) to 1.9 min (bands at 170 k-points) on 16 vCPUs, summing to 7.7 min.", "BoltzTraP2, band interpolation and Boltzmann transport, 4 runs (20 atoms, 8 bands): from 3 s (36 irreducible k-points) to 4 s (420 irreducible k-points) on 4 vCPUs (AMD EPYC), summing to 13 s.", "Together these used 2.1 vCPU-hours."]}}